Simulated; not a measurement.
{"film": "amorphous Ga–Zn oxide (Ga:Zn = 1:5)", "defect": "one added H", "method": "Plane-wave PAW DFT in VASP 6.6.1, with the potentials In_d, Ga_d_GW, Zn, O and H, at 450 eV, in a periodic amorphous cell of about 72 metal atoms, made self-consistent at the one k-point (¼, ¼, ¼). Each run begins with a rough one in PBEsol, which in a charged cell gives a BRMIX warning, as it starts from neutral atoms. Every run is a single point at a structure that r²SCAN relaxed in our DFT code, in a cell that a learned potential had quenched. A defect's structure is a minimum from a search about one site. It needn't be the lowest there, nor its charge the stable one. The cell has one defect for about 100 O, and a uniform background cancels any charge. Its O are matched to the perfect film's by the least movement, which also names any vacant site, and a distance from the defect is from the nearest of that site and its H. r²SCAN and LAK are meta-GGAs, and HSE06 is a screened hybrid. A shift is a core electron's binding energy, as XPS sees it, less its element's mean in the perfect cell. An initial-state shift has no hole, and is that of the depth of r²SCAN's 1s level, for the metals too. A shift with the hole comes from the cost in total energy of taking an electron from one atom's O 1s, In 3d, Ga 2p or Zn 2p shell and out of the cell, while the valence electrons relax, without spin, and the atoms and the other core electrons are held. That cost less the 1s level's depth is set against its mean over eight O, or two atoms of that metal, drawn at random from the perfect cell, and the difference is added to the initial-state shift. A defect's cell is aligned with the perfect one on the levels of the half of the atoms that lie furthest from the defect. The atoms described are any hydroxyl's O, the nearest metal to any H on metal and, where electrons are trapped, the nearby metal or pair of metals whose spheres gain most s electrons in r²SCAN. Beside an H, those must also match the metals that hold the electrons in our DFT code. If that leaves no O or no metal, the most changed one is added, which is that within 4 Å whose 1s level the defect moves most, up or down. In, Ga and Zn count as bonded to O within 2.65, 2.35 and 2.5 Å, and to H within 2.45, 2.2 and 2.25, and H to O within 1.3.", "film's_making": "The film is modelled by 7 cubic, periodic and stoichiometric cells of 150 atoms, with no surface and no hydrogen of their own. A learned potential cooled each from a melt, at 30 K/ps from 1,900 to 700 K, at no pressure. Most compositions were cooled more slowly, but those like this one then tend to crystallise. 1 more of this film's cells was dropped for beginning to crystallise. r²SCAN relaxed the cells to zero pressure, though a cube keeps a shear stress of about 1 GPa, and aged them: it put a vacancy (neutral, and +2) or a proton at each O, or a hydride beside each metal atom, relaxed, undid that and relaxed again, and kept any form that was over 0.04 eV lower with no O–O or metal–metal bond. A wider search can still find lower ones. A sputtered or ALD film isn't made so, and its structure may differ.", "known_errors": "An initial-state shift can have the wrong sign beside a defect: in our first 450 or so defects, r²SCAN's hole added 0.4 to 1.0 eV at a hydroxyl, and took 0.3 to 1.0 eV from a metal with trapped electrons, 0.2 ± 0.1 from a hydride's metal and 0.1 ± 0.2 from an O beside a vacancy. Beside a charged defect that was alone, with no free carriers, the shifts would be roughly 0.2 eV higher for each positive charge and lower for each negative one, which can be 100% of them, and that isn't added. The few drawn atoms leave the zero of the shifts with a hole unsure by about 0.04 eV, or 8% of a shift of 0.5 eV. In five defects' cells, a cutoff of 600 eV or four k-points moved r²SCAN's shifts by at most 0.01 eV, or 2% of their mean size. Between gases, such shifts were within about 5% of those of PySCF with all electrons, though each metal had only two or three gases. No larger cell was tried, and no second code has repeated a film.", "lab_check": "Against hydroxyls' measured O 1s shifts in eight crystalline hydroxides and oxyhydroxides, r²SCAN's were 14% (0.16 eV) off on average, mostly too small, which passes our bar of 25%. LAK's and HSE06's were 12% off. In amorphous InGaZnO₄, ZnGa₂O₄ and ZnAl₂O₄, seven separations of O 1s from a metal's line, less the same in that metal's own oxide, were 92% (0.23 eV) off in r²SCAN, which misses that bar, though the sources themselves scatter by 0.1 to 0.3 eV. The shifts of metal–metal bonds in GaSe and InSe had the right sign and were 33% too small, but are too few for a test. No shift at a vacancy or a hydride was checked.", "series": "XPS shifts: added H atoms in amorphous Ga–Zn oxide (Ga:Zn = 1:5)", "cell": {"name": "cell 2, site 83", "atoms_with_no_defect": "Ga12 Zn60 O78", "side_Å": 12.43, "film's_density_g/cm³": 5.27}, "charge": "−1", "hydrogen_is": "H on metal", "atoms_within_4_Å_of_the_defect_or_described_below,_by_their_numbers_in_this_cell,_xyz_in_Å": "H 150: 0.00 0.00 0.00; Zn 37: -1.07 1.25 0.08; Zn 43: 1.54 -0.79 -0.50; O 149: 2.13 1.07 -0.78; Zn 48: -1.28 -2.19 -0.57; O 100: -1.49 -1.72 1.27; O 73: -1.14 -1.01 -2.15; O 88: -1.55 1.25 1.98; O 77: 0.73 -2.70 -0.66; Ga 4: 1.55 2.47 0.17; O 128: 1.49 1.80 1.96; O 76: -0.20 3.06 -0.18; O 91: -2.20 1.76 -1.52; Zn 28: -2.83 -0.37 1.49; Ga 11: 0.04 1.29 3.01; Ga 3: -2.67 0.01 -1.98; O 83: -3.47 -0.45 -0.40; O 108: 2.17 -1.98 1.96; Zn 19: -0.65 2.85 -2.13; O 133: 3.32 -1.22 -1.41; Zn 16: 1.39 -3.52 0.98", "about_this_form": ["This form came from a search for H on metal, which usually isn't the lowest at this charge: in r²SCAN a hydroxyl beside a metal–metal bond is often lower."], "atoms": [{"line": "O 1s of atom 108", "is": "the most changed O within 4 Å", "neighbours_(and_how_many_O_each_metal_has)": "Zn at 1.81 Å (3 O), Zn at 1.98 Å (4 O), Zn at 2.01 Å (4 O)", "from_the_defect_Å": 3.54, "in_the_perfect_film": "Zn at 1.82 Å (3 O), Zn at 2.05 Å (4 O), Zn at 2.12 Å (4 O), Zn at 2.18 Å (4 O)", "moved_from_there_Å": 0.29, "initial-state_shift_in_r²SCAN_eV": -0.18, "of_which_the_change_from_the_perfect_film_eV": -0.46, "shift_with_the_hole_eV": {"r²SCAN": -0.32, "LAK": -0.3, "HSE06": -0.36}}, {"line": "Zn 2p of atom 37", "is": "the nearest metal to an H on metal", "neighbours": "O at 1.96, 2.03 and 2.03 Å; H at 1.65 Å; nearest metal Zn at 2.77 Å", "from_the_defect_Å": 1.65, "in_the_perfect_film": "O at 1.85, 1.89 and 1.98 Å; nearest metal Zn at 2.81 Å", "moved_from_there_Å": 0.98, "initial-state_shift_in_r²SCAN_eV": 0.58, "of_which_the_change_from_the_perfect_film_eV": -0.66, "shift_with_the_hole_eV": {"r²SCAN": 0.22, "LAK": 0.23, "HSE06": 0.16}}], "other_atoms_within_4_Å": {"columns": "the atom (and its neighbours), its distance from the defect in Å, its initial-state shift in r²SCAN, and the change in that from the perfect film, in eV", "rows": ["Zn 43 (3 O and 1 H, was 4 O) 1.80 0.52 0.29", "O 149 (GaZn2) 2.51 -0.69 -0.34", "Zn 48 (4 O) 2.60 -0.76 -0.09", "O 100 (Zn3) 2.60 -1.31 -0.37", "O 73 (GaZn2) 2.64 -0.58 -0.21", "O 88 (GaZn3) 2.81 0.17 -0.37", "O 77 (GaZn3) 2.88 0.48 -0.06", "Ga 4 (4 O) 2.92 -0.08 -0.10", "O 128 (Ga2Zn) 3.05 0.24 0.02", "O 76 (GaZn3) 3.07 0.22 -0.21", "O 91 (GaZn3) 3.20 0.17 -0.40", "Zn 28 (4 O) 3.22 -0.50 -0.11", "Ga 11 (4 O) 3.27 0.26 0.00", "Ga 3 (4 O) 3.32 -0.36 -0.15", "O 83 (GaZn2) 3.53 -0.75 -0.17", "Zn 19 (4 O) 3.62 -0.19 -0.15", "O 133 (Zn4) 3.81 -0.43 -0.07", "Zn 16 (4 O) 3.91 -0.17 -0.19"]}, "initial-state_shifts_in_r²SCAN_of_the_cell's_78_O": {"mean_change_from_the_perfect_film_of_the_11_within_4_Å_eV": -0.24, "greatest_eV": {"here": 0.77, "at_the_same_sites_in_the_perfect_film": 0.72}, "number_over_+0.8_eV": {"here": 0, "at_the_same_sites_in_the_perfect_film": 0}}, "rough_addition_to_the_shifts_beside_the_defect_if_it_were_alone,_with_no_background_or_free_carriers,_as_a_point_charge_in_the_film's_calculated_static_permittivity_eV": -0.24, "mean_seconds_for_one_hole_on_16_vCPUs,_with_the_last_two_starting_from_r²SCAN's_orbitals": {"the start in PBEsol": 177, "r²SCAN": 248, "LAK": 260, "HSE06": 1834}, "run_times": ["r²SCAN ground state, with core levels and field gradients, in VASP, 2 runs (150 to 151 atoms): 541 to 640 s each on 16 vCPUs (AMD EPYC).", "single points with a core hole in r²SCAN, then LAK, then HSE06, in VASP, 2 runs (151 atoms): 2,351 to 2,690 s each on 16 vCPUs (AMD EPYC, Intel Xeon).", "LAK ground state, with core levels and field gradients, in VASP (151 atoms): 530 s on 16 vCPUs (AMD EPYC).", "HSE06 ground state, with core levels and field gradients, in VASP (151 atoms): 2,614 s on 16 vCPUs (AMD EPYC)."]}